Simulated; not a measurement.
{"formula": "Pr3UO6Cl3", "space_group": "P6_3/m", "property": "phonon spectrum", "method": {"name": "harmonic phonons by finite displacements in r²SCAN", "program": "Our DFT code for the forces and phonopy 4.13 for the interpolation, with our own scripts for the force constants and sums", "known_error": "In our tests of r²SCAN on insulators without moments, the highest optical frequency at Γ, without any longitudinal shift, was typically 1.3% from the measured one (91 crystals) and the entropy at 298 K 1.2% (62), with nine in ten within about 6 and 4%, but one soft polar mode was 30% too low."}, "notes": ["The force constants are from frozen waves at 4 distinct wavevectors, on a superlattice that is at least 11 Å across.", "The LO–TO splitting is from Born charges and ε∞ found by perturbation theory in our DFT code with r²SCAN.", "The sums over the modes are given whether or not the crystal survives to each temperature, and leave out anharmonicity and thermal expansion.", "The sums also lack the part of the 4f electrons that are held in the core.", "An instability between the calculated wavevectors could be missed, as could a weak one to a uniform strain.", "The Debye temperature is that of a Debye spectrum with the same mean frequency, and can lie far from the usual one, which rests on the sound waves.", "The dispersion's lines are in the reciprocal axes of the conventional cell, and run from Γ up to the wave that doubles the primitive cell. A point with * is interpolated, which is least sure for the lowest branches, and can make a real mode imaginary. At ζ = 0 the longitudinal modes have their shift for that direction.", "The vibrations are calculated without spin–orbit coupling, which can shift them with such heavy atoms.", "Our tests of these vibrations against measurement had no crystal with a partly filled 4f shell in the core.", "The remaining notes are on the crystal's structure and ground state.", "Pr is calculated as trivalent, with its 4f electrons held in the core, so their moment and levels are left out. Its PAW file is pslibrary's, regenerated with an added f projector that was set by agreement with VASP.", "Pr's filled 4f level can really lie above the anions' bands, and narrow the gap greatly.", "Where empty 5f levels set the gap, that in r²SCAN can be far narrower than a hybrid functional's, and we haven't tested it against measurement.", "With spin–orbit coupling a gap in r²SCAN is usually too narrow, so it needn't be nearer the real one than the gap without.", "The ground state's values with spin–orbit coupling are our DFT code's without it, plus the changes that VASP finds in r²SCAN, since our DFT code can't add it with our PAW files that hold 4f electrons in the core."], "caution": "The crystal's structure or ground state is in some doubt; see the notes after the results.", "structure": {"cell": {"a": 9.475, "c": 5.587}, "sites": [["Pr", "6h", 0.4042, 0.0908, 0.25], ["U", "2c", "1/3", "2/3", 0.25], ["O", "12i", 0.1521, 0.517, 0.0074], ["Cl", "6h", 0.0581, 0.8099, 0.25]], "relaxed_in": "r²SCAN", "starting_structure": "a calculated one from the Materials Project"}, "values": {"has_imaginary_modes": false, "highest_frequency_cm-1": 709, "optical_frequencies_at_gamma_cm-1": [73, 73, 76, 87, 87, 88, 88, 90, 95, 103, 103, 109, 109, 116, 120, 120, 133, 133, 139, 140, 144, 147, 147, 149, 150, 154, 154, 159, 159, 177, 177, 186, 188, 190, 190, 197, 197, 200, 200, 201, 201, 211, 211, 231, 291, 301, 310, 310, 324, 327, 327, 343, 351, 361, 361, 395, 395, 401, 401, 413, 413, 466, 467, 467, 476, 476, 495, 510, 515, 515, 539, 581, 581, 703, 709], "frequencies_at_zone_boundary_cm-1": {"M": [38, 42, 57, 59, 66, 72, 80, 86, 87, 93, 99, 100, 103, 104, 110, 112, 115, 120, 123, 124, 130, 131, 135, 138, 144, 145, 151, 153, 153, 157, 166, 168, 171, 175, 177, 183, 189, 191, 195, 196, 200, 201, 206, 215, 217, 219, 263, 277, 305, 314, 317, 328, 339, 341, 352, 355, 361, 384, 390, 392, 401, 412, 419, 420, 439, 442, 477, 479, 494, 501, 513, 520, 531, 556, 589, 602, 705, 707], "L": [59, 59, 62, 62, 89, 89, 93, 93, 95, 95, 101, 101, 104, 104, 106, 106, 120, 120, 120, 120, 131, 131, 149, 149, 150, 150, 153, 153, 154, 154, 158, 158, 165, 165, 183, 183, 190, 190, 196, 196, 203, 203, 251, 251, 260, 260, 268, 268, 314, 314, 328, 328, 333, 333, 378, 378, 383, 383, 390, 390, 401, 401, 432, 432, 442, 442, 465, 465, 466, 466, 527, 527, 538, 538, 593, 593, 697, 697], "A": [60, 60, 60, 60, 90, 90, 90, 90, 94, 94, 101, 101, 108, 108, 108, 108, 122, 122, 122, 122, 133, 133, 137, 137, 150, 150, 151, 151, 151, 151, 158, 158, 158, 158, 189, 189, 198, 198, 198, 198, 200, 200, 262, 262, 262, 262, 265, 265, 306, 306, 324, 324, 324, 324, 380, 380, 380, 380, 403, 403, 403, 403, 421, 421, 448, 448, 462, 462, 462, 462, 536, 536, 536, 536, 596, 596, 698, 698]}, "dispersion_cm-1": {"(ζ, 0, 0)": {"ζ = 0": [0, 0, 0, 73, 73, 76, 87, 88, 88, 90, 95, 100, 103, 103, 109, 109, 116, 120, 120, 133, 138, 139, 140, 144, 147, 147, 149, 150, 154, 159, 159, 172, 177, 177, 186, 188, 190, 190, 197, 200, 200, 201, 201, 211, 211, 223, 231, 291, 301, 310, 325, 327, 327, 343, 351, 361, 361, 376, 395, 395, 401, 401, 413, 413, 466, 467, 468, 476, 476, 495, 510, 515, 539, 581, 581, 592, 703, 709], "ζ = 1/4*": [24, 25, 45, 68, 68, 72, 83, 87, 87, 92, 94, 100, 102, 107, 107, 109, 118, 121, 121, 131, 135, 135, 139, 141, 146, 147, 148, 151, 155, 158, 159, 171, 174, 175, 184, 185, 188, 191, 192, 197, 199, 201, 203, 215, 217, 220, 246, 286, 303, 311, 321, 328, 333, 342, 351, 359, 361, 380, 393, 393, 401, 408, 412, 415, 449, 459, 473, 476, 484, 506, 509, 514, 536, 567, 585, 599, 704, 708], "ζ = 1/2": [38, 42, 57, 59, 66, 72, 80, 86, 87, 93, 99, 100, 103, 104, 110, 112, 115, 120, 123, 124, 130, 131, 135, 138, 144, 145, 151, 153, 153, 157, 166, 168, 171, 175, 177, 183, 189, 191, 195, 196, 200, 201, 206, 215, 217, 219, 263, 277, 305, 314, 317, 328, 339, 341, 352, 355, 361, 384, 390, 392, 401, 412, 419, 420, 439, 442, 477, 479, 494, 501, 513, 520, 531, 556, 589, 602, 705, 707]}, "(ζ, ζ, 0)": {"ζ = 0": [0, 0, 0, 73, 73, 76, 87, 88, 88, 90, 95, 100, 103, 103, 109, 109, 116, 120, 120, 133, 138, 139, 140, 144, 147, 147, 149, 150, 154, 159, 159, 172, 177, 177, 186, 188, 190, 190, 197, 200, 200, 201, 201, 211, 211, 223, 231, 291, 301, 310, 325, 327, 327, 343, 351, 361, 361, 376, 395, 395, 401, 401, 413, 413, 466, 467, 468, 476, 476, 495, 510, 515, 539, 581, 581, 592, 703, 709], "ζ = 1/3*": [44, 50, 50, 57, 57, 77, 84, 84, 87, 94, 99, 99, 103, 106, 112, 112, 118, 118, 125, 125, 126, 126, 132, 133, 150, 150, 150, 150, 152, 153, 171, 171, 173, 174, 174, 180, 190, 196, 196, 198, 200, 200, 204, 209, 209, 232, 270, 270, 311, 311, 317, 328, 340, 340, 355, 355, 359, 386, 386, 392, 401, 412, 428, 428, 430, 430, 477, 484, 497, 497, 514, 526, 526, 569, 569, 607, 706, 706], "ζ = 1/2": [38, 42, 57, 59, 66, 72, 80, 86, 87, 93, 99, 100, 103, 104, 110, 112, 115, 120, 123, 124, 130, 131, 135, 138, 144, 145, 151, 153, 153, 157, 166, 168, 171, 175, 177, 183, 189, 191, 195, 196, 200, 201, 206, 215, 217, 219, 263, 277, 305, 314, 317, 328, 339, 341, 352, 355, 361, 384, 390, 392, 401, 412, 419, 420, 439, 442, 477, 479, 494, 501, 513, 520, 531, 556, 589, 602, 705, 707]}, "(0, 0, ζ)": {"ζ = 0": [0, 0, 0, 73, 73, 76, 87, 87, 88, 88, 90, 95, 103, 103, 109, 109, 116, 120, 120, 133, 133, 140, 144, 147, 147, 149, 150, 154, 154, 159, 159, 177, 177, 181, 186, 188, 190, 190, 197, 197, 200, 200, 201, 201, 211, 211, 233, 291, 301, 310, 310, 325, 327, 327, 351, 361, 361, 395, 395, 401, 401, 413, 413, 414, 466, 467, 467, 476, 476, 510, 515, 515, 539, 581, 581, 597, 703, 709], "ζ = 1/4*": [37, 37, 68, 68, 76, 84, 84, 86, 94, 94, 94, 96, 106, 106, 109, 109, 120, 120, 129, 130, 131, 131, 137, 139, 148, 148, 153, 153, 154, 154, 158, 168, 168, 168, 185, 186, 195, 195, 196, 198, 200, 200, 233, 233, 238, 238, 244, 287, 296, 305, 305, 318, 339, 339, 367, 367, 377, 386, 386, 396, 396, 422, 426, 426, 444, 444, 454, 483, 490, 490, 508, 508, 567, 568, 568, 600, 700, 705], "ζ = 1/2": [60, 60, 60, 60, 90, 90, 90, 90, 94, 94, 101, 101, 108, 108, 108, 108, 122, 122, 122, 122, 133, 133, 137, 137, 150, 150, 151, 151, 151, 151, 158, 158, 158, 158, 189, 189, 198, 198, 198, 198, 200, 200, 262, 262, 262, 262, 265, 265, 306, 306, 324, 324, 324, 324, 380, 380, 380, 380, 403, 403, 403, 403, 421, 421, 448, 448, 462, 462, 462, 462, 536, 536, 536, 536, 596, 596, 698, 698]}}, "density_of_states": {"bin_width_cm-1": 40, "percent_of_modes": [1, 6, 15, 18, 12, 6, 4, 4, 5, 7, 6, 5, 3, 3, 3, 0, 0, 3]}, "mean_frequency_cm-1": 261, "mean_frequency_by_element_cm-1": {"Pr": 121, "U": 158, "O": 396, "Cl": 165}, "debye_temperature_of_the_mean_frequency_K": 501, "widest_gap_cm-1": 90, "branch_groups": [{"branches": 76, "range_cm-1": [0, 607], "kinetic_energy_percent": {"O": 45, "Cl": 24, "Pr": 24}}, {"branches": 2, "range_cm-1": [697, 709], "kinetic_energy_percent": {"O": 100}}], "zero_point_energy_meV_per_atom": 48.5, "vibrational_free_energy_meV_per_atom": {"50 K": 48, "100 K": 45, "200 K": 31, "298 K": 8, "600 K": -103, "1000 K": -307}, "vibrational_entropy_J_per_K_mol_atoms": {"50 K": 2.5, "100 K": 8.3, "200 K": 18.7, "298 K": 26.6, "600 K": 42.6, "1000 K": 55.0}, "isochoric_heat_capacity_J_per_K_mol_atoms": {"50 K": 5.2, "100 K": 11.6, "200 K": 18.4, "298 K": 21.3, "600 K": 23.9, "1000 K": 24.5}, "isochoric_specific_heat_at_298_K_J_per_g_K": 0.32, "mean_on_site_force_constant_N_per_m": {"Pr": 151, "U": 565, "O": 166, "Cl": 63}, "rms_displacement_along_one_axis_at_298_K_Å": {"Pr": 0.079, "U": 0.067, "O": 0.087, "Cl": 0.105}, "rms_displacement_along_one_axis_at_0_K_Å": {"Pr": 0.034, "U": 0.027, "O": 0.057, "Cl": 0.057}, "rms_displacement_by_axis_at_298_K_Å": {"Pr": {"c": 0.077, "perpendicular to c": 0.08}, "U": {"c": 0.055, "perpendicular to c": 0.072}, "O": {"c": 0.081, "perpendicular to c": 0.089}, "Cl": {"c": 0.101, "perpendicular to c": 0.107}}}, "ground_state": {"method": "r²SCAN", "program": "our DFT code", "energy_above_hull_meV_per_atom": 0, "magnetic_order_without_4f_moments": "none"}, "notes_on_the_results": {"notes": ["The optical frequencies at Γ are without the shift of the longitudinal modes, which takes none above the highest.", "The zone's boundary is listed only where a wave doubles the cell. The softest mode there has 48% of its kinetic energy on Pr and 38% on U, and moves the atoms mostly perpendicular to c.", "The remaining notes are on the crystal's structure and ground state.", "The ground state's band edges weren't searched for again with spin–orbit coupling, so its gap with that may be too wide."]}, "run_times": {"this_property": ["Our DFT code, r²SCAN single point (26 atoms, 72 k-points): 37 s on 4 vCPUs (AMD EPYC).", "Our DFT code, r²SCAN single point, 66 runs: from 19 s (26 atoms, 72 k-points) to 95 s (52 atoms, 36 k-points) on 16 vCPUs (AMD EPYC), summing to 66 min.", "Our DFT code, r²SCAN DFPT permittivity and Born charges with their ground state (26 atoms, 45 k-points, 96-point k-mesh for the field's response in a reduced basis): 5.3 min on 16 vCPUs (AMD EPYC).", "phonopy, phonon spectrum and thermal properties from given force constants (26 atoms): 6 s on 4 vCPUs (AMD EPYC).", "phonopy, phonon density of states from given force constants (26 atoms): 3 s on 4 vCPUs (AMD EPYC).", "phonopy, phonon dispersion from given force constants (26 atoms): 2 s on 4 vCPUs (AMD EPYC).", "Together these used 19 vCPU-hours."]}}